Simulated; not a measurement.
{"material": "amorphous SiO₂/largely crystalline HfO₂ with an oxide layer of 75% V and 25% Sr", "family": "dipole layers between amorphous silica and largely crystalline hafnia", "design": {"dopant": "V", "codopant": "Sr", "share": 25}, "added_cations_1e14_per_cm2": {"Sr": 1.81, "V": 5.44}, "method": "Learned potentials made this structure. NEP89 quenched the two films, and PET-MAD relaxed them, and then, with every mass set to 25 u, melted the middle of the stack at 5000 K, held it at 3200 K for 4.5 ps, cooled it to 1400 K in 9 ps and then to 100 K, and relaxed it. r²SCAN at 500 eV (PAW, Γ point, dipole correction) then relaxed it for up to 12 steps, towards 0.12 eV/Å. Atoms tagged 0 stayed where the potentials put them, and those tagged 2 moved as one body. The undoped stacks' and crystalline oxides' values were calculated beforehand in the DFT code, with the same PAW files. A threshold shift is the vacuum step of a blank, which is the same stack with a layer of HfO₂, less this stack's.", "check_against_measurements": "This method missed its check: for six elements, differences between mean shifts were 0.32 V off, where 0.25 was allowed and predicting no change gives 0.44. That supports a large change's direction, and not its size. The other quantities are unchecked. Measured with Sr alone, in other stacks: the most negative of five caps of unknown dose (Kirsch et al., Applied Physics Letters, 2008), whose shifts were 0.25 to 0.6 V in size (Sivasubramani et al., VLSI Symposium 2007). No measured shift was compared for V.", "limits": "There is no silicon channel, gate metal or fixed charge, and the layer was put at the interface by hand. The potentials have no explicit long-range electrostatics. PET-MAD's energies favour large dipoles more than r²SCAN's do, so it probably exaggerates differences between layers. The slab's free faces can set its gap. The melt's height is fixed by an assumed volume for each oxide, which the added thickness mostly repeats.", "note": "This is one small glass. Its step scatters from glass to glass by 0.6 to 1.2 V, depending on the layer, so only the mean of many is a prediction. A state's shares are as the DFT code divides it among the atoms, and another division would give other shares.", "zero_of_the_shifts": "The blank only adds HfO₂ to HfO₂, which should shift nothing, yet its vacuum step lies 0.26 ± 0.05 V from that of the stack with no layer, for an unknown cause. So the zero of these shifts is unsure by about that much, and those from the blank were mostly more negative than the measured ones.", "threshold_shift_of_all_cells_V": {"mean": -0.378, "standard_error": 0.071, "cells": 126, "mean_from_the_stack_with_no_layer": -0.111}, "r2SCAN": {"vacuum_step_hafnia_less_silica_eV": -0.708, "slab_gap_eV": 1.755, "highest_filled_state_shares": {"O": 0.95, "Si": 0.0, "Hf": 0.05, "V": 0.0, "Sr": 0.0}, "lowest_empty_state_shares": {"O": 0.24, "Si": 0.01, "Hf": 0.01, "V": 0.74, "Sr": 0.0}, "threshold_shift_V": -0.988, "largest_force_left_eV_per_angstrom": 0.734, "dopants": {"Sr": {"effective_coordination_number": 4.99, "oxygen_bond_angstrom": 2.536, "share_of_its_oxygens_on_Si": 0.36, "share_of_its_oxygens_on_Hf": 0.27}, "V": {"effective_coordination_number": 3.96, "oxygen_bond_angstrom": 1.731, "share_of_its_oxygens_on_Si": 0.18, "share_of_its_oxygens_on_Hf": 0.41}}, "Si_O_Si_bridges": 46, "oxygens_on_one_Si": 5, "O_O_bonds": 0}, "structure_from_the_learned_potentials": {"cell_angstrom": [10.5, 10.5, 30.0], "elements": "O O O O O Si Si O O O O O O O Si O O Si O O O Si Si Si Si O O Si O O O Si O Si O O O O O O O Si O O O Si O Si O O Si Si O O Si O Si O O Si Si O O O Si O Si O O Si O Si O O O O Hf Hf O Hf Hf O O O O O O O O Hf O O Hf Hf O Hf O Hf Hf O O O Hf O Hf Hf O Hf O Hf O O O O Hf O Hf Hf O Hf O Hf O Hf O O O O O O O O O O O O O O O Hf Hf Hf O O V O O Sr O O O O O O O O Sr O O V V O V O V V O O O", "tags": "0001000011000001111000010111010011111001001001101011111011010011100111102112122122111112222121222111112112221121221212221112111222121122212121121111111111111111111111111", "positions_angstrom": [[8.595, 2.858, 5.329], [7.49, 2.323, 7.639], [4.572, 2.184, 7.923], [4.498, 6.102, 12.357], [8.938, 7.068, 8.58], [7.246, 3.088, 6.23], [4.482, 1.883, 6.334], [7.182, 4.684, 6.513], [7.861, 3.063, 11.799], [4.821, 10.433, 9.571], [0.291, 10.341, 7.993], [3.583, 8.041, 5.877], [9.866, 8.601, 6.287], [5.073, 6.066, 6.441], [10.054, 2.414, 5.931], [10.123, 4.659, 11.596], [2.001, 6.397, 11.745], [4.81, 1.578, 9.415], [3.712, 2.173, 10.485], [5.875, 2.416, 5.65], [7.478, 7.368, 6.479], [3.532, 6.531, 6.481], [8.811, 2.454, 8.561], [5.025, 9.088, 13.942], [6.568, 6.095, 7.016], [8.811, 3.776, 9.455], [3.648, 9.212, 13.053], [3.841, 2.24, 12.114], [2.935, 6.519, 8.002], [3.468, 5.171, 10.062], [10.207, 0.818, 5.593], [3.209, 9.513, 6.465], [3.424, 3.599, 12.872], [10.212, 8.81, 11.777], [0.972, 9.451, 12.611], [2.54, 9.903, 10.654], [8.984, 1.151, 9.476], [2.65, 5.409, 5.667], [6.499, 6.269, 8.637], [6.255, 2.078, 9.973], [4.184, 0.282, 6.089], [2.167, 3.931, 6.208], [0.899, 5.636, 9.57], [8.343, 9.506, 8.106], [10.048, 2.59, 7.541], [7.672, 6.822, 9.666], [5.432, 1.974, 12.44], [9.527, 10.202, 9.003], [7.852, 5.687, 10.862], [0.786, 3.398, 5.505], [3.539, 6.423, 11.136], [2.483, 10.022, 12.268], [10.022, 9.57, 10.376], [3.935, 7.816, 10.286], [0.571, 5.944, 11.134], [2.064, 4.099, 7.843], [3.633, 9.287, 9.615], [0.319, 7.542, 16.051], [1.741, 9.798, 5.869], [8.665, 4.252, 10.97], [8.673, 8.107, 7.311], [3.147, 9.31, 8.067], [10.19, 7.27, 11.327], [6.258, 8.638, 12.903], [7.367, 9.199, 11.84], [3.262, 2.797, 5.804], [2.335, 5.307, 8.914], [7.319, 8.205, 10.519], [7.275, 0.3, 11.623], [6.759, 1.851, 11.496], [8.801, 8.94, 12.611], [0.245, 10.005, 6.403], [3.943, 2.693, 24.604], [2.354, 0.437, 19.392], [5.165, 2.654, 21.034], [1.502, 2.692, 24.665], [6.159, 9.602, 19.291], [2.651, 4.442, 24.239], [9.151, 7.941, 22.65], [1.007, 6.322, 19.218], [0.062, 6.191, 23.14], [9.192, 9.697, 24.601], [5.25, 0.982, 19.059], [7.347, 4.493, 18.854], [10.271, 2.708, 21.039], [0.031, 6.4, 20.954], [9.843, 7.388, 18.598], [9.191, 2.696, 24.603], [6.75, 2.694, 24.658], [2.65, 0.941, 24.238], [6.431, 0.944, 22.84], [7.916, 6.187, 20.688], [7.897, 4.443, 24.232], [1.11, 2.866, 19.34], [1.501, 9.69, 24.663], [0.064, 2.693, 23.135], [9.154, 0.95, 22.647], [9.057, 0.879, 20.541], [3.926, 1.01, 20.581], [5.013, 9.83, 20.973], [0.765, 4.671, 15.659], [7.796, 2.546, 20.367], [2.65, 7.94, 24.241], [2.822, 9.204, 17.26], [8.812, 4.361, 20.446], [5.312, 6.194, 23.13], [6.427, 4.444, 22.841], [7.898, 7.943, 24.233], [2.44, 4.931, 19.479], [3.448, 4.62, 17.374], [3.903, 0.944, 22.653], [10.226, 9.674, 20.94], [6.751, 6.194, 24.656], [3.944, 9.696, 24.61], [8.923, 8.014, 20.515], [3.902, 7.948, 22.654], [3.959, 4.251, 20.606], [7.9, 0.944, 24.23], [1.179, 0.943, 22.849], [0.066, 9.691, 23.134], [5.518, 0.021, 14.551], [6.321, 6.287, 19.191], [2.587, 2.648, 20.692], [5.313, 2.693, 23.132], [10.344, 4.498, 19.088], [3.721, 1.097, 16.227], [7.726, 9.774, 20.659], [1.177, 4.444, 22.853], [1.503, 6.191, 24.671], [3.946, 6.194, 24.607], [9.713, 1.497, 16.269], [6.751, 9.694, 24.658], [2.58, 6.449, 17.361], [10.245, 1.399, 18.882], [9.148, 4.45, 22.648], [3.899, 4.448, 22.651], [9.192, 6.193, 24.612], [2.078, 3.083, 17.624], [1.179, 7.938, 22.852], [4.268, 7.746, 17.054], [5.312, 9.694, 23.135], [6.469, 2.6, 18.745], [1.848, 8.153, 19.528], [6.428, 7.945, 22.842], [5.286, 0.657, 16.225], [2.639, 6.187, 14.359], [2.758, 1.1, 12.698], [1.729, 2.358, 15.391], [5.557, 5.136, 14.36], [6.249, 2.002, 16.76], [10.256, 6.242, 13.838], [4.729, 3.73, 18.738], [7.893, 0.724, 18.485], [8.693, 9.474, 16.605], [4.918, 7.982, 15.098], [5.177, 5.862, 20.798], [7.558, 6.541, 13.972], [7.453, 7.98, 18.966], [3.55, 4.069, 15.459], [9.374, 0.473, 17.464], [9.371, 7.886, 16.927], [0.289, 9.774, 17.786], [3.992, 5.007, 13.932], [4.961, 7.972, 18.934], [1.816, 9.533, 18.551], [0.94, 6.149, 14.979], [8.273, 6.863, 16.276], [5.536, 9.693, 17.158], [5.171, 5.939, 17.408]]}, "structure_after_r2SCAN": {"cell_angstrom": [10.5, 10.5, 30.0], "elements": "O O O O O Si Si O O O O O O O Si O O Si O O O Si Si Si Si O O Si O O O Si O Si O O O O O O O Si O O O Si O Si O O Si Si O O Si O Si O O Si Si O O O Si O Si O O Si O Si O O O O Hf Hf O Hf Hf O O O O O O O O Hf O O Hf Hf O Hf O Hf Hf O O O Hf O Hf Hf O Hf O Hf O O O O Hf O Hf Hf O Hf O Hf O Hf O O O O O O O O O O O O O O O Hf Hf Hf O O V O O Sr O O O O O O O O Sr O O V V O V O V V O O O", "tags": "0001000011000001111000010111010011111001001001101011111011010011100111102112122122111112222121222111112112221121221212221112111222121122212121121111111111111111111111111", "positions_angstrom": [[8.595, 2.858, 5.329], [7.49, 2.323, 7.639], [4.572, 2.184, 7.923], [4.702, 5.999, 12.23], [8.938, 7.068, 8.58], [7.246, 3.088, 6.23], [4.482, 1.883, 6.334], [7.182, 4.684, 6.513], [7.824, 3.077, 11.78], [4.905, 10.392, 9.517], [0.291, 10.341, 7.993], [3.583, 8.041, 5.877], [9.866, 8.601, 6.287], [5.073, 6.066, 6.441], [10.054, 2.414, 5.931], [10.101, 4.597, 11.581], [2.217, 6.513, 11.681], [4.837, 1.533, 9.374], [3.671, 2.05, 10.396], [5.875, 2.416, 5.65], [7.478, 7.368, 6.479], [3.532, 6.531, 6.481], [8.811, 2.454, 8.561], [5.055, 9.052, 13.828], [6.568, 6.095, 7.016], [8.756, 3.788, 9.431], [3.611, 9.137, 13.083], [3.812, 2.145, 12.002], [2.935, 6.519, 8.002], [3.576, 5.153, 9.97], [10.207, 0.818, 5.593], [3.209, 9.513, 6.465], [3.343, 3.556, 12.628], [10.224, 8.787, 11.742], [0.97, 9.444, 12.587], [2.62, 9.801, 10.642], [8.993, 1.154, 9.473], [2.65, 5.409, 5.667], [6.499, 6.269, 8.637], [6.244, 2.095, 9.949], [4.184, 0.282, 6.089], [2.167, 3.931, 6.208], [0.996, 5.561, 9.762], [8.343, 9.506, 8.106], [10.048, 2.59, 7.541], [7.681, 6.819, 9.65], [5.39, 1.92, 12.381], [9.527, 10.202, 9.003], [7.855, 5.709, 10.86], [0.786, 3.398, 5.505], [3.704, 6.4, 11.034], [2.49, 9.939, 12.24], [10.036, 9.571, 10.361], [4.143, 7.797, 10.212], [0.685, 5.921, 11.382], [2.064, 4.099, 7.843], [3.724, 9.242, 9.581], [0.463, 7.368, 15.69], [1.741, 9.798, 5.869], [8.66, 4.262, 10.955], [8.673, 8.107, 7.311], [3.147, 9.31, 8.067], [10.276, 7.267, 11.287], [6.211, 8.672, 12.718], [7.397, 9.225, 11.754], [3.262, 2.797, 5.804], [2.335, 5.307, 8.914], [7.35, 8.232, 10.444], [7.3, 0.327, 11.574], [6.752, 1.863, 11.467], [8.802, 8.937, 12.556], [0.245, 10.005, 6.403], [4.132, 2.413, 24.289], [2.512, 0.09, 19.115], [5.37, 2.376, 20.663], [1.69, 2.412, 24.349], [6.315, 9.307, 18.98], [2.839, 4.161, 23.924], [9.339, 7.661, 22.335], [1.136, 6.012, 18.864], [0.251, 5.911, 22.825], [9.38, 9.416, 24.285], [5.361, 0.7, 18.691], [7.516, 4.217, 18.584], [10.47, 2.449, 20.73], [0.151, 6.091, 20.626], [9.976, 7.071, 18.238], [9.379, 2.416, 24.288], [6.938, 2.413, 24.342], [2.838, 0.661, 23.923], [6.619, 0.664, 22.524], [8.055, 5.932, 20.384], [8.085, 4.163, 23.916], [1.267, 2.617, 19.061], [1.69, 9.41, 24.348], [0.253, 2.413, 22.819], [9.342, 0.67, 22.331], [9.248, 0.586, 20.24], [4.082, 0.716, 20.264], [5.202, 9.566, 20.655], [0.952, 4.541, 15.333], [8.004, 2.275, 20.11], [2.838, 7.66, 23.925], [2.884, 8.896, 16.938], [8.994, 4.119, 20.159], [5.501, 5.914, 22.815], [6.615, 4.164, 22.525], [8.086, 7.662, 23.917], [2.55, 4.655, 19.272], [3.618, 4.353, 17.075], [4.091, 0.664, 22.337], [10.413, 9.394, 20.615], [6.939, 5.914, 24.34], [4.132, 9.416, 24.294], [9.093, 7.727, 20.201], [4.09, 7.667, 22.338], [4.108, 3.989, 20.312], [8.088, 0.664, 23.914], [1.367, 0.662, 22.533], [0.254, 9.411, 22.818], [5.525, -0.055, 14.494], [6.474, 6.001, 18.9], [2.786, 2.349, 20.362], [5.501, 2.413, 22.816], [10.474, 4.215, 18.755], [3.748, 0.923, 16.164], [7.917, 9.504, 20.32], [1.365, 4.164, 22.538], [1.692, 5.911, 24.356], [4.134, 5.914, 24.292], [9.888, 1.233, 15.959], [6.94, 9.414, 24.343], [2.675, 6.15, 17.116], [10.425, 1.132, 18.565], [9.336, 4.169, 22.332], [4.088, 4.167, 22.335], [9.38, 5.912, 24.296], [2.195, 2.898, 17.331], [1.367, 7.658, 22.536], [4.408, 7.522, 16.812], [5.5, 9.414, 22.819], [6.61, 2.361, 18.582], [1.961, 7.846, 19.231], [6.617, 7.664, 22.526], [5.316, 0.502, 16.196], [3.084, 6.105, 14.404], [2.764, 1.026, 12.662], [1.781, 2.148, 15.101], [5.726, 4.657, 14.077], [6.313, 1.859, 16.554], [11.124, 6.101, 13.27], [4.901, 3.557, 18.453], [8.042, 0.501, 18.171], [8.814, 9.232, 16.302], [5.097, 7.825, 14.869], [5.345, 5.584, 20.507], [7.146, 6.507, 13.774], [7.6, 7.694, 18.64], [3.662, 3.759, 15.183], [9.51, 0.235, 17.168], [9.494, 7.644, 16.592], [0.356, 9.461, 17.536], [4.146, 4.772, 13.726], [5.098, 7.667, 18.683], [1.906, 9.227, 18.264], [1.326, 6.033, 14.772], [8.415, 6.63, 15.907], [5.632, 9.396, 16.932], [5.332, 5.721, 17.034]]}, "run_times": ["melt and quench of 2 cells with the learned potential PET-MAD, 64 runs (169 atoms): 2,301 to 7,429 s each on 4 vCPUs (AMD EPYC, Intel Xeon).", "r²SCAN relaxation, 128 runs (169 atoms): 111 to 795 s each on 16 vCPUs (AMD EPYC, Intel Xeon).", "HSE06 single point, 4 runs (169 atoms): 723 to 1,147 s each on 16 vCPUs (AMD EPYC, Intel Xeon)."]}